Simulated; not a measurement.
{"formula": "TlAgZrSeS2", "space_group": "P2_1/m", "property": "effective masses", "method": {"name": "r²SCAN without spin–orbit coupling or phonons, as the bare bands' conductivity masses, averaged over each edge's carriers at 300 K", "program": "The DFT code and BoltzTraP2 26.3.1", "known_error": "In our tests against HSE06 with spin–orbit coupling, r²SCAN's mean masses were 8% off for the electrons of 12 semiconductors and 13% off for the holes of nine, which were mostly too light."}, "notes": ["A carrier's mass is the harmonic mean over directions.", "The distance to the next band is the least at one k-point, among the states within 0.1 eV of the edge.", "Coordinates of k are in the reciprocal axes of the conventional cell.", "The remaining notes are on the crystal's structure and ground state.", "r²SCAN puts Cu's and Ag's filled d levels too high, so such a compound's gap is typically 0.6 to 1.1 eV too narrow, and can close."], "structure": {"cell": {"a": 8.364, "b": 3.851, "c": 9.548, "beta": 108.28}, "sites": [["Tl", "2e", 0.268, 0.25, 0.2391], ["Ag", "2e", 0.4324, 0.25, 0.8905], ["Zr", "2e", 0.8178, 0.25, 0.3483], ["Se", "2e", 0.7699, 0.25, 0.0589], ["S", "2e", 0.3743, 0.25, 0.6179], ["S", "2e", 0.9614, 0.25, 0.6348]], "relaxed_in": "r²SCAN", "starting_structure": "a calculated one from the Open Quantum Materials Database"}, "values": {"electron_mass_mₑ": 2.0, "electron_masses_by_direction_mₑ": {"along b": 0.79, "at 5° from [101]": 4.5, "at 3° from [10−1]": 20}, "electron_density_of_states_mass_mₑ": 3.9, "effective_density_of_conduction_states_at_300_K_per_cm3": 1.9e+20, "conduction_bottom_at": "zone-boundary point k = (0, 0, 0.5)", "distance_to_the_next_conduction_band_eV": 0.16, "hole_mass_mₑ": 0.86, "hole_masses_by_direction_mₑ": {"along b": 0.36, "at 2° from [101]": 1.4, "at 6° from [10−1]": 31}, "hole_density_of_states_mass_mₑ": 1.8, "effective_density_of_valence_states_at_300_K_per_cm3": 6.3e+19, "valence_top_at": "Γ", "distance_to_the_next_valence_band_eV": 0.38}, "ground_state": {"method": "r²SCAN", "program": "dft", "energy_above_hull_meV_per_atom": 0, "magnetic_order": "none"}, "run_times": {"this_property": ["r²SCAN single point with band energies, 6 runs (12 atoms, 80 k-points): from 7 s (bands at 55 k-points) to 32 s (bands at 320 k-points) on 16 vCPUs, summing to 2.3 min.", "r²SCAN single point with band energies (12 atoms, 80 k-points, bands at 1 k-point): 24 s on 4 vCPUs (Intel Xeon).", "BoltzTraP2, band interpolation and Boltzmann transport (12 atoms, 4 bands, 712 irreducible k-points): 34 s on 4 vCPUs (AMD EPYC).", "Together these used 40 vCPU-minutes."]}}